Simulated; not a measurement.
{"formula": "Y2Ir2O7", "space_group": "Fd-3m", "property": "surface energy and work function", "of": {"face": "(1 1 0)", "terminations": ["half a plane of O, with YIr at 0.27 Å beneath it as cut", "half a plane of O, with YIrO3 at 1.53 Å beneath it as cut"]}, "method": {"name": "r²SCAN on a slab", "program": "dft", "known_error": "In our r²SCAN tests on four faces of Fe and Ni, work functions were 0.25 to 1.0 eV too low, and Fe's mean surface energy matched measurement; other magnets' are untested."}, "notes": ["The slab was started in the crystal's magnetic order, and no other was tried at the face.", "The surface stress is rough: in our test on one face of a metal, it went from 0.8 to 1.9 N/m with the mesh and the thickness.", "The moments are sizes, for each element's outermost atoms, however deep those lie. Each is within a sphere whose radius is about 0.4 of its atom's shortest bond, so a change in that bond at the face changes the value by that alone.", "The cut leaves half of one plane on each side, and a face that ends in a whole plane can have very different values.", "The cut breaks 16.4 Y–O (2.20 to 2.44 Å) and 8.2 Ir–O (2.00 Å) bonds per nm², for the two new faces together.", "The slab's two sides differ, so its energy and stress are their means, and any pair of numbers is in the order of the terminations.", "The slab is bare and stoichiometric. A learned potential (PET-OMat) chose its cut and starting positions, from which r²SCAN relaxed it, with its middle held. A reconstruction may have been missed, and no other thickness was tried.", "The values leave out spin–orbit coupling.", "The remaining notes are on the crystal's structure and ground state.", "Without a U, r²SCAN can turn an insulating oxide or halide with moments into a metal.", "The magnetic orders were compared without spin–orbit coupling, which is strong on Ir, and can change which is lowest.", "r²SCAN can give a metal moments that are too large, or that the real one lacks, and can choose the wrong order."], "caution": "Some of these results are doubtful; see the notes after them.", "values": {"mean_surface_energy_J_per_m2": 1.85, "work_function_eV": [3.37, 5.52], "mean_tensile_surface_stress_averaged_over_directions_N_per_m": 0.1, "outer_atoms_move_out_from_slab_middle_A": [{"O": -0.29}, {"O": 0.14}], "moment_within_spheres_of_topmost_atoms_μB": [{"Ir": 0.28}, {"Ir": 0.03}], "their_moment_within_spheres_in_the_crystal_μB": [{"Ir": 0.5}, {"Ir": 0.5}]}, "structure": {"origin_choice": 2, "cell": {"a": 10.164}, "sites": [["Y", "16c", 0, 0, 0], ["Ir", "16d", 0.5, 0.5, 0.5], ["O", "8a", 0.125, 0.125, 0.125], ["O", "48f", 0.4128, 0.125, 0.125]], "relaxed_in": "r²SCAN", "starting_structure": "a calculated one from the Materials Project", "slab": {"atoms": 66, "thickness_A": 10.8, "surface_cell": {"a": 7.19, "b": 10.16, "gamma": 90.0}}}, "ground_state": {"method": "r²SCAN", "program": "dft", "energy_above_hull_meV_per_atom": 0, "magnetic_order": "ferromagnetic"}, "notes_on_the_results": {"notes": ["Relaxing moves O atoms by up to 1.2 Å, so the values are of a face that has rearranged, and may no longer end as it was cut.", "Another cut of this face gives 1.81 J/m², as the mean of its two sides.", "The remaining notes are on the crystal's structure and ground state.", "The Ir ions lie on a symmetry axis and, by a rough count from the net moment, may have their d level partly filled, and no run started from a Jahn–Teller distortion that alternates from ion to ion. So r²SCAN could have missed a gap that needs such a distortion, or an order of the orbitals or charges.", "Spin–orbit coupling takes the ground state's density of states at the Fermi level from 0.25 to 0.39 per eV per atom.", "Spin–orbit coupling takes the ground state's largest spin moment from 0.50 to 0.26 μB."]}, "run_times": {"this_property": ["The learned potential PET-OMat, first guess at the structure, which DFT may not use (22 atoms): 9 s on 4 vCPUs (AMD EPYC).", "The learned potential PET-OMat, screening and relaxations of candidate slabs, 4 runs: from 55 s (at most 96 atoms, 1 face) to 4.3 min (at most 157 atoms, 4 faces) on 16 vCPUs, summing to 9.3 min.", "r²SCAN relaxation in a fixed cell, 4 runs (spin-polarised, cell with vacuum): from 4.3 min (44 atoms, 36 k-points, 7 steps) to 68 min (66 atoms, 36 k-points, 10 steps) on 16 vCPUs (AMD EPYC), summing to 2.4 h.", "r²SCAN single point, 7 runs (spin-polarised): from 3.0 min (44 atoms, 64 k-points, cell with vacuum) to 16 min (66 atoms, 48 k-points, cell with vacuum) on 16 vCPUs, summing to 58 min.", "Together these used 57 vCPU-hours.", "These runs were for 4 cuts of its faces together."]}}